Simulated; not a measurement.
{"formula": "Mn2FeCo2IrAl2", "space_group": "P-4m2", "property": "relaxed structure and formation energy", "method": {"name": "r²SCAN", "program": "dft", "known_error": "On magnetic metals in our tests, it missed measured formation enthalpies by 0.08 eV per atom and volumes by 2% on average. Its competing phases and elements may have used any of our builds. Put on one zero, their energies agreed within 0.13 meV per atom in nine of ten, but about one magnetic run in fifty ended in another state."}, "notes": ["A learned potential took the relaxation's first steps, and DFT finished it. No distortion of lower symmetry was looked for, except any that an order of spins or orbitals brings, so the crystal may be unstable against one.", "The values with spin–orbit coupling rest on a further run, with no atom moved and the spins started along c. All the others leave it out.", "The hull is built from a list of measured and predicted phases of these elements, in the same method. Most of those were relaxed by a learned potential and then loosely by DFT, which in a few left the potential's cell as it was.", "In our tests the cohesive energies of 22 transition metals missed by 0.4 eV per atom on average, and a compound carries its elements' errors in proportion.", "The states at the Fermi level are averaged over about 0.1 eV.", "A label such as Co1 counts that element's sites, in the structure's order.", "Our list of phases has no other structure of this formula, so none was compared.", "r²SCAN puts the magnetic metals Cr, Fe and Co too low in energy beside many of their compounds, so one that has been made can seem unstable, most of all where that element is among its competing phases. In our tests, the formation energies of CoSb, Co₂P, Zr₂Co, HfCo₂, FeGe, FeSi and Cr₃Si lay about 0.1 to 0.2 eV per atom above measured ones, but those of Pt's alloys with Cr or Fe (CrPt₃, FePt, FePt₃ and Fe₃Pt) lay about as far below.", "r²SCAN can give a metal moments that are too large, or that the real one lacks, and can choose the wrong order."], "values": {"formation_energy_eV_per_atom": -0.374, "energy_above_hull_meV_per_atom": 129, "cohesive_energy_eV_per_atom": 4.73, "band_gap_eV": 0.0, "states_at_fermi_level_per_eV_per_atom": 0.46, "unenhanced_sommerfeld_coefficient_mJ_per_K2_per_mol_of_atoms": 1.09, "density_g_per_cm3": 8.86, "volume_Å3_per_atom": 12.41, "magnetic_order": "ferrimagnetic", "kind_of_order_is_decided_in_this_method": true, "net_moment_μB_per_formula_unit": 7.01, "formation_energy_with_spin_orbit_eV_per_atom": -0.371, "band_gap_with_spin_orbit_eV": 0.0, "states_at_fermi_level_with_spin_orbit_per_eV_per_atom": 0.47, "dimensions_of_bonding": 3, "is_polar": false, "nearest_neighbours_Å": {"Mn–Co": 2.5, "Mn–Fe": 2.5, "Co–Al": 2.53, "Ir–Al": 2.53}, "neighbours": {"Mn": "2 Fe at 2.50 Å, 4 Co (2 at 2.50 and 2 at 2.56 Å), 2 Ir at 2.56 Å and 6 Al (1 at 2.87, 4 at 2.91 and 1 at 2.97 Å)", "Fe": "4 Mn at 2.50 Å, 4 Al at 2.53 Å and 6 Co (4 at 2.91 and 2 at 2.92 Å)", "Co1": "4 Mn at 2.50 Å, 4 Al at 2.53 Å, 4 Fe at 2.91 Å and 2 Ir at 2.92 Å", "Co2": "4 Al at 2.53 Å, 4 Mn at 2.56 Å, 4 Ir at 2.91 Å and 2 Fe at 2.92 Å", "Ir": "4 Al at 2.53 Å, 4 Mn at 2.56 Å and 6 Co (4 at 2.91 and 2 at 2.92 Å)", "Al": "4 Co at 2.53 Å, 2 Ir at 2.53 Å, 2 Fe at 2.53 Å and 6 Mn (1 at 2.87, 4 at 2.91 and 1 at 2.97 Å)"}, "lowest_mixture_of_other_formulas": [{"formula": "MnIr2Al4", "space_group": "R-3m", "share_of_atoms": 0.385, "formation_energy_eV_per_atom": -0.848, "structure_is_from": "Alexandria"}, {"formula": "MnFe5Co6", "space_group": "Immm", "share_of_atoms": 0.3, "formation_energy_eV_per_atom": -0.233, "structure_is_from": "Alexandria"}, {"formula": "Mn2Co", "space_group": "I4/mmm", "share_of_atoms": 0.255, "formation_energy_eV_per_atom": -0.227, "structure_is_from": "our own calculations"}, {"formula": "CoIrAl2", "space_group": "Fm-3m", "share_of_atoms": 0.06, "formation_energy_eV_per_atom": -0.816, "structure_is_from": "the Materials Project"}], "energy_above_that_mixture_meV_per_atom": 129}, "structure": {"cell": {"a": 4.12, "c": 5.847}, "sites": [["Mn", "2g", 0, 0.5, 0.2414], ["Fe", "1a", 0, 0, 0], ["Co", "1b", 0.5, 0.5, 0], ["Co", "1d", 0, 0, 0.5], ["Ir", "1c", 0.5, 0.5, 0.5], ["Al", "2g", 0, 0.5, 0.7498]], "relaxed_in": "r²SCAN", "before_relaxation": {"source": "a calculated one from the Open Quantum Materials Database", "space_group": "P-4m2", "cell": {"a": 4.087, "c": 5.798}, "sites": [["Mn", "2g", 0, 0.5, 0.2351], ["Fe", "1a", 0, 0, 0], ["Co", "1b", 0.5, 0.5, 0], ["Co", "1d", 0, 0, 0.5], ["Ir", "1c", 0.5, 0.5, 0.5], ["Al", "2g", 0, 0.5, 0.7565]]}}, "notes_on_the_results": {"notes": ["The formation energy is relative to antiferromagnetic δ-Mn (lower in r²SCAN than its usual form), ferromagnetic bcc Fe, ferromagnetic fcc Co (lower in r²SCAN than its usual form), fcc Ir and fcc Al."]}, "run_times": {"relaxation_and_ground_state": ["The learned potential PET-OMat, first guess at the structure, which DFT may not use (8 atoms): 7 s on 4 vCPUs (AMD EPYC).", "r²SCAN single point, 23 runs (8 atoms, spin-polarised): from 10 s (96 k-points) to 44 s (864 k-points) on 4 vCPUs, summing to 9.7 min.", "r²SCAN single point, 4 runs (16 atoms, spin-polarised, light settings): from 27 s to 2.4 min (both of those: 250 k-points) on 16 vCPUs (AMD EPYC), summing to 4.0 min.", "r²SCAN relaxation, 4 runs (spin-polarised): from 18 s (8 atoms, 392 k-points, 7 steps) to 44 s (16 atoms, 210 k-points, 6 steps) on 16 vCPUs (AMD EPYC), summing to 1.7 min.", "r²SCAN single point, 2 runs (8 atoms, 490 k-points, spin-polarised, light settings): 4.2 min each on 4 vCPUs (AMD EPYC).", "r²SCAN single point with band energies (8 atoms, 864 k-points, bands at 207 k-points, spin-polarised): 20 s on 16 vCPUs (AMD EPYC).", "r²SCAN single point with density of states (8 atoms, 245 k-points, 1,960-point k-mesh for the density of states, spin-polarised): 16 s on 16 vCPUs (AMD EPYC).", "r²SCAN+SOC single point with density of states (8 atoms, 245 k-points, 1,960-point k-mesh for the density of states): 32 s on 16 vCPUs (AMD EPYC).", "Together these used 3.0 vCPU-hours."]}}